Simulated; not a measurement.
{"formula": "Rb2YGaCl6", "space_group": "R-3", "property": "effective masses", "method": {"name": "r²SCAN+rVV10 without spin–orbit coupling or phonons, as the bare bands' conductivity masses, averaged over each edge's carriers at 300 K", "program": "The DFT code and BoltzTraP2 26.3.1", "known_error": "In our tests against HSE06 with spin–orbit coupling, r²SCAN's mean masses were 8% off for the electrons of 12 semiconductors and 13% off for the holes of nine, which were mostly too light."}, "notes": ["A carrier's mass is the harmonic mean over directions.", "The distance to the next band is the least at one k-point, among the states within 0.1 eV of the edge.", "Coordinates of k are in the reciprocal axes of the conventional cell.", "The remaining notes are on the crystal's structure and ground state.", "The gap of a halide in r²SCAN+rVV10 is typically 25 to 35% too narrow, by our tests."], "values": {"electron_mass_mₑ": 1.1, "electron_masses_by_direction_mₑ": {"in the ab plane": 0.96, "along c": 1.9}, "electron_density_of_states_mass_mₑ": 1.8, "effective_density_of_conduction_states_at_300_K_per_cm3": 6e+19, "conduction_bottom_at": "zone-boundary point k = (0, 0, 1.5)", "distance_to_the_next_conduction_band_eV": 0.39, "hole_mass_mₑ": 1.2, "hole_masses_by_direction_mₑ": {"in the ab plane": 1.1, "along c": 1.4}, "hole_density_of_states_mass_mₑ": 2.7, "effective_density_of_valence_states_at_300_K_per_cm3": 1.1e+20, "valence_top_at": "zone-boundary point k = (0.5, 0, 0.5)", "distance_to_the_next_valence_band_eV": 1.59}, "structure": {"cell": {"a": 7.826, "c": 17.476}, "sites": [["Rb", "6c", 0, 0, 0.2506], ["Y", "3a", 0, 0, 0], ["Ga", "3b", 0, 0, 0.5], ["Cl", "18f", 0.029, 0.4311, 0.752]], "relaxed_in": "r²SCAN+rVV10", "starting_structure": "a calculated one from the Alexandria database"}, "ground_state": {"method": "r²SCAN+rVV10", "program": "dft", "energy_above_hull_meV_per_atom": 82, "magnetic_order": "none"}, "notes_on_the_results": {"notes": ["The valence band comes within 0.02 eV of its top at the zone-boundary point k = (0, 0, 1.5) too."]}, "run_times": {"this_property": ["r²SCAN+rVV10 single point with band energies (10 atoms, 3×3×3 k-mesh, bands at 30 k-points): 9 s on 4 vCPUs (Intel Xeon).", "r²SCAN+rVV10 single point with band energies, 4 runs (10 atoms, 3×3×3 k-mesh): from 11 s (bands at 216 k-points) to 16 s (bands at 320 k-points) on 16 vCPUs (Intel Xeon), summing to 53 s.", "BoltzTraP2, band interpolation and Boltzmann transport (10 atoms, 4 bands, 485 irreducible k-points): 4 s on 4 vCPUs (AMD EPYC).", "Together these used 15 vCPU-minutes."]}}